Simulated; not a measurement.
{"formula": "Sr3NpO6", "space_group": "R-3", "property": "effective masses", "method": {"name": "r²SCAN without spin–orbit coupling or phonons, as the bare bands' conductivity masses, averaged over each edge's carriers at 300 K", "program": "The DFT code and BoltzTraP2 26.3.1"}, "notes": ["A carrier's mass is the harmonic mean over directions.", "The distance to the next band is the least at one k-point, among the states within 0.1 eV of the edge.", "A density-of-states mass is that of one band with both spins which would hold as many carriers.", "The moments are held in their order, which a real crystal may have lost at 300 K. Another order, even of nearly the same energy, can halve or double a heavy mass.", "Values are capped at 50 mₑ. A heavier mass is only rough, and the interpolation's noise can make it far too light.", "In reality an actinide's 5f bands are much changed by spin–orbit coupling and by correlation, which are left out, so the figures for any edge that is made of them are only a rough guide.", "Coordinates of k are in the reciprocal axes of the conventional cell.", "The remaining notes are on the crystal's structure and ground state.", "A partly filled 5f shell has several states in r²SCAN, and a calculation can end in one that is up to 0.1 eV per atom above the lowest, with another gap and another ranking of the magnetic orders.", "The ground state's moments on neptunium are the spins alone, without the orbital moments that spin–orbit coupling brings. The real moments on neptunium, and their order, may be quite different, or they may vanish.", "r²SCAN puts the filled 5f levels of neptunium too high and the empty ones too low, so the real gap may be much wider than r²SCAN's, as it was by 1.5 to 2 eV in our tests of three dioxides.", "With spin–orbit coupling a gap in r²SCAN is usually too narrow, so it needn't be nearer the real one than the gap without.", "r²SCAN can choose the wrong magnetic order, or give one to a crystal that really has none."], "caution": "Some of these results are doubtful; see the notes after them.", "values": {"electron_mass_mₑ": "over 50", "electron_masses_by_direction_mₑ": {"in the ab plane": 48, "along c": "over 50"}, "electron_density_of_states_mass_mₑ": 26, "effective_density_of_conduction_states_at_300_K_per_cm3": 3.2e+21, "conduction_bottom_at": "zone-boundary point k = (0.5, 0.5, 0)", "distance_to_the_next_conduction_band_of_its_spin_eV": 0.0, "distance_to_the_conduction_bottom_of_the_other_spin_eV": 0.01, "hole_mass_mₑ": "over 50", "hole_masses_by_direction_mₑ": {"in the ab plane": "over 50", "along c": "over 50"}, "hole_density_of_states_mass_mₑ": 29, "effective_density_of_valence_states_at_300_K_per_cm3": 3.9e+21, "valence_top_at": "Γ", "distance_to_the_next_valence_band_of_its_spin_eV": 0.86, "distance_to_the_valence_top_of_the_other_spin_eV": 0.02}, "structure": {"cell": {"a": 10.069, "c": 11.845}, "sites": [["Sr", "18f", 0.0381, 0.2678, 0.21], ["Np", "3a", 0, 0, 0], ["Np", "3b", 0, 0, 0.5], ["O", "18f", 0.0256, 0.1748, 0.8935], ["O", "18f", 0.0287, 0.1889, 0.408]], "relaxed_in": "r²SCAN", "starting_structure": "a calculated one from the Alexandria database"}, "ground_state": {"method": "r²SCAN", "program": "dft", "energy_above_hull_meV_per_atom": 0, "magnetic_order": "ferrimagnetic", "kind_of_order_is_decided_in_this_method": false}, "notes_on_the_results": {"notes": ["Electrons, whose edge lies at the zone-boundary point k = (0.5, 0.5, 0): 48.3 mₑ in the ab plane and 64 along c, with a harmonic mean of 53. Their density-of-states mass, that of one band with both spins which would hold as many carriers as all their valleys do, is 25.6 mₑ. At the edge's own wavevector, the next band of its spin lies 0.06 eV higher. Among the states within 0.1 eV of the edge, that vertical distance falls to zero. The other spin's edge lies about 0.01 eV higher.", "The valence band comes within 0.02 eV of its top at the zone-boundary point k = (0.5, 0.5, 0) too.", "Holes, whose edge lies at Γ: 10000 mₑ in the ab plane and 11000 along c, with a harmonic mean of 11000. Their band comes within 0.02 eV of that edge at the zone-boundary point k = (0.5, 0.5, 0), where the gap counts as direct. Their density-of-states mass, that of one band with both spins which would hold as many carriers as all their valleys do, is 28.8 mₑ. At the edge's own wavevector, the next band of its spin lies 0.89 eV lower. Among the states within 0.1 eV of the edge, that vertical distance falls to about 0.86 eV. The other spin's edge lies about 0.02 eV lower.", "HSE06 puts the conduction bottom at zone-boundary point k = (0.5, 0, 0.5), so the electrons' masses may differ from these.", "HSE06 puts the valence top at zone-boundary point k = (0.5, 0, 0.5), so the holes' masses may differ from these.", "The gap of these bands, 2.27 eV, is well under HSE06's, 4.41, so their edges may be other states than the real ones, or have other shapes.", "A check of the slopes at some points suggests that the interpolation makes the electrons about 8% too heavy.", "The remaining notes are on the crystal's structure and ground state.", "The magnetic order is undecided, since the lowest states are too close to rank with confidence. Its opposed Np moments are equal, as in an antiferromagnet, and it counts as ferrimagnetic only because no symmetry relates their sites."], "on_the_method": {"known_error": "We have no test on magnets or on bands as narrow as its electrons' and holes', whose masses depend strongly on the functional, and whose real carriers often hop as small polarons."}}, "run_times": {"this_property": ["r²SCAN single point with band energies, 5 runs (20 atoms, 112 k-points, spin-polarised): from 29 s (bands at 1 k-point) to 2.5 min (bands at 320 k-points) on 16 vCPUs (Intel Xeon), summing to 7.5 min.", "BoltzTraP2, band interpolation and Boltzmann transport (20 atoms, 19 bands, 32 irreducible k-points): 4 s on 4 vCPUs (AMD EPYC).", "Together these used 2.0 vCPU-hours."]}}